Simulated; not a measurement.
{"formula": "BaCaGa4", "space_group": "Imm2", "property": "plasma frequency and Fermi velocity", "method": {"name": "r²SCAN", "program": "The DFT code and BoltzTraP2 26.3.1", "known_error": "In our tests on 28 metals, its plasma frequencies missed the measured ones by 13% in the median and were mostly too high, most of all in the magnets Fe and FeSn, at 1.7 and 2.6 times the measured."}, "notes": ["BoltzTraP2 interpolated the bands from 1619 irreducible k-points. The sums over the Fermi surface are at 300 K, without spin–orbit coupling. The plasma frequency is Drude's, unscreened. All electrons are taken to have one mean free path λ, which isn't calculated. Correlations that make electrons heavier are left out."], "values": {"plasma_frequency_eV": 2.49, "rms_fermi_velocity_1e5_m_per_s": 5.63, "resistivity_times_mean_free_path_1e-16_ohm_m2": 47.8, "lowest_plasma_frequency_eV": 2.21, "highest_plasma_frequency_eV": 2.96, "resistivity_times_mean_free_path_along_best_axis_1e-16_ohm_m2": 35.9, "resistivity_times_mean_free_path_along_worst_axis_1e-16_ohm_m2": 58.6}, "structure": {"cell": {"a": 4.726, "b": 7.91, "c": 7.586}, "sites": [["Ba", "2a", 0, 0, 0], ["Ca", "2b", 0, 0.5, 0.0985], ["Ga", "4d", 0, 0.1774, 0.4144], ["Ga", "4d", 0, 0.3266, 0.7306]], "relaxed_in": "r²SCAN", "starting_structure": "a calculated one from the Alexandria database"}, "ground_state": {"method": "r²SCAN", "program": "dft", "energy_above_hull_meV_per_atom": 56, "magnetic_order": "none"}, "notes_on_the_results": {"notes": ["The plasma frequency is 2.96 eV along a, 2.22 along b and 2.21 along c, with a root mean square of 2.49. On their own k-mesh, these sums have 0.18 states per eV and atom at the Fermi level.", "The resistivity times λ is 35.9 × 10⁻¹⁶ Ω m² along a, 55.9 along b and 58.6 along c, with a harmonic mean of 47.8."]}, "run_times": {"this_property": ["r²SCAN single point with band energies (6 atoms, 320 k-points, bands at 98 k-points): 17 s on 4 vCPUs (AMD EPYC).", "r²SCAN single point with band energies, 6 runs (6 atoms, 320 k-points): from 10 s (bands at 231 k-points) to 22 s (bands at 1,619 k-points) on 16 vCPUs (AMD EPYC), summing to 91 s.", "BoltzTraP2, band interpolation and Boltzmann transport, 4 runs (6 atoms): from 3 s (3 bands, 98 irreducible k-points) to 13 s (4 bands, 1,619 irreducible k-points) on 4 vCPUs (AMD EPYC), summing to 26 s.", "Together these used 27 vCPU-minutes."]}}